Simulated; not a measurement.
{"formula": "Sr3Pd8In", "space_group": "R3m", "property": "Bader charges", "method": {"name": "r²SCAN, with Bader's analysis of the density", "program": "our DFT code", "known_error": "In our tests on over 100 crystals, our DFT code's and VASP's mean charges of an element differed by 0.01 e in the median, and by about 0.3 e at most, in perchlorates, where our DFT code's match a calculation with all the electrons."}, "notes": ["Sites are numbered by element in the order of the structure's list, and are given only where an element's atoms differ by 0.05 e or more.", "A Bader charge is not an oxidation state: in a salt it's usually smaller, and in an alloy it also counts how the atoms share the space.", "Our own script averages the atoms' charges, and gives any maximum of the density on a bond between two like atoms of a non-metal or metalloid to those atoms.", "Electrons between the atoms, as in an electride, count as an atom's unless the density has a maximum there."], "structure": {"cell": {"a": 5.489, "c": 26.941}, "sites": [["Sr", "3a", 0, 0, 0], ["Sr", "3a", 0, 0, 0.1272], ["Sr", "3a", 0, 0, 0.5071], ["Pd", "3a", 0, 0, 0.3149], ["Pd", "3a", 0, 0, 0.8155], ["Pd", "9b", 0.1664, 0.8336, 0.9003], ["Pd", "9b", 0.1682, 0.8318, 0.3971], ["In", "3a", 0, 0, 0.6298]], "relaxed_in": "r²SCAN", "starting_structure": "a calculated one from the Alexandria database"}, "values": {"mean_charges_e": {"Sr": 1.33, "Pd": -0.55, "In": 0.41}, "charges_of_unlike_sites_e": {"Pd1": -0.45, "Pd2": -0.65, "Pd3": -0.53, "Pd4": -0.57}, "mean_basin_volumes_Å3": {"Sr": 17.3, "Pd": 20.1, "In": 21.3}}, "ground_state": {"method": "r²SCAN", "program": "our DFT code", "energy_above_hull_meV_per_atom": 43, "magnetic_order": "none"}, "run_times": {"this_property": ["Our DFT code, r²SCAN single point with Bader charges (12 atoms, 500 k-points): 55 s on 4 vCPUs (AMD EPYC)."]}}